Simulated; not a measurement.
{"formula": "LaAcCuSe4", "space_group": "P2_1/m", "property": "plasma frequency and Fermi velocity", "method": {"name": "r²SCAN+rVV10", "program": "The DFT code and BoltzTraP2 26.3.1", "known_error": "In our tests on 28 metals, its plasma frequencies missed the measured ones by 13% in the median and were mostly too high, most of all in the magnets Fe and FeSn, at 1.7 and 2.6 times the measured."}, "notes": ["BoltzTraP2 interpolated the bands from 450 irreducible k-points. The sums over the Fermi surface are at 300 K, without spin–orbit coupling. The plasma frequency is Drude's, unscreened. All electrons are taken to have one mean free path λ, which isn't calculated. Correlations that make electrons heavier are left out."], "caution": "Some of these results are doubtful; see the notes after them.", "values": {"plasma_frequency_eV": 3.02, "rms_fermi_velocity_1e5_m_per_s": 10.7, "resistivity_times_mean_free_path_1e-16_ohm_m2": 57.3, "lowest_plasma_frequency_eV": 0.09, "highest_plasma_frequency_eV": 5.23, "resistivity_times_mean_free_path_along_best_axis_1e-16_ohm_m2": 19.1, "resistivity_times_mean_free_path_along_worst_axis_1e-16_ohm_m2": null}, "structure": {"cell": {"a": 7.17, "b": 6.043, "c": 8.656, "beta": 107.35}, "sites": [["La", "2e", 0.2377, 0.25, 0.438], ["Cu", "2e", 0.7501, 0.25, 0.3142], ["Ac", "2e", 0.232, 0.25, 0.931], ["Se", "2e", 0.9179, 0.25, 0.5971], ["Se", "2e", 0.9254, 0.25, 0.1169], ["Se", "4f", 0.4871, 0.5098, 0.2507]], "relaxed_in": "r²SCAN+rVV10", "starting_structure": "a calculated one from the Alexandria database"}, "ground_state": {"method": "r²SCAN+rVV10", "program": "dft", "energy_above_hull_meV_per_atom": 0, "magnetic_order": "none"}, "notes_on_the_results": {"notes": ["The plasma frequency is 5.23 eV along b, 0.13 at 20° from c and 0.09 at 20° from the normal to the bc plane, with a root mean square of 3.02. On their own k-mesh, these sums have 0.078 states per eV and atom at the Fermi level.", "The resistivity times λ is 19.1 × 10⁻¹⁶ Ω m² along b, 32000 at 19° from c and 62000 at 19° from the normal to the bc plane, with a harmonic mean of 57.3. A product of over 999 isn't given as a value, since it is only rough, and the k-mesh's noise can make it far too low.", "A plasma frequency under 0.2 eV may be mostly the k-mesh's noise.", "Its free electrons move almost only along one direction. Such a metal often opens a gap by a Peierls distortion, which needs a larger cell or less symmetry than the relaxation allows."]}, "run_times": {"this_property": ["r²SCAN+rVV10 single point with band energies, 5 runs (14 atoms, 144 k-points): from 68 s (bands at 63 k-points) to 2.2 min (bands at 450 k-points) on 16 vCPUs (Intel Xeon), summing to 8.4 min.", "BoltzTraP2, band interpolation and Boltzmann transport, 3 runs (14 atoms, 2 bands): from 2 s (63 irreducible k-points) to 5 s (450 irreducible k-points) on 4 vCPUs (AMD EPYC), summing to 10 s.", "Together these used 2.3 vCPU-hours."]}}